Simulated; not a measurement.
{"formula": "KPu3Cl8", "space_group": "Pm-3m", "property": "relaxed structure and formation energy", "method": {"name": "r²SCAN+rVV10", "program": "dft", "known_error": "On compounds of Pa to Cm in our tests, with or without rVV10, it missed over 50 measured formation enthalpies by 0.07 to 0.08 eV per atom and 147 volumes by 2.2% on average."}, "notes": ["A learned potential took the relaxation's first steps, and DFT finished it. No distortion of lower symmetry was looked for, except any that an order of spins or orbitals brings, so the crystal may be unstable against one.", "The values with spin–orbit coupling rest on a further run, with no atom moved and the spins started along c. All the others leave it out. With Pa to Cm we haven't tested the coupling's effect on the formation energy against measurement, and it can differ much between functionals and between programs.", "The hull is built from a list of measured and predicted phases of these elements, in the same method. Most of those were relaxed by a learned potential and then loosely by DFT, which in a few left the potential's cell as it was.", "In our tests the cohesive energies of Th to Cm missed by up to 1 eV per atom.", "The density takes Pu's mass number as 244.", "The states at the Fermi level are averaged over about 0.1 eV.", "The formation energy is relative to bcc K, distorted δ-Pu (not its usual form, antiferromagnetic in r²SCAN+rVV10, unlike the real metal) and Cl₂ molecules.", "Our list of phases has no other structure of this formula, so none was compared.", "A partly filled 5f shell has several states in r²SCAN, and a calculation can end in one that is up to 0.1 eV per atom above the lowest, with another gap and another ranking of the magnetic orders. In our tests, r²SCAN's volumes for metals with moments on plutonium ran from 6% too small to 10% too large. In our tests, r²SCAN put plutonium's dihalides, Pu₂Cl₅ and Pu₂Br₅ 50 to 150 meV per atom below mixtures of the metal and the trihalide. That is doubtful, since a study of the phase diagram of Pu and PuCl₃ found no lower chloride (Los Alamos report LADC-5728).", "The moments on plutonium are the spins alone, without the orbital moment, which opposes the spin and is usually as large or larger. The real moments on plutonium, and their order, may be quite different, and in many such metals they vanish. With five 5f electrons plutonium's real moment is about 1 μB at most, and with six it is zero, so a larger spin here doesn't mean a larger real moment.", "Plutonium has no stable isotope, so this crystal is radioactive.", "Without a U, r²SCAN+rVV10 can turn an insulating oxide or halide with moments into a metal.", "r²SCAN+rVV10 can give a metal moments that are too large, or that the real one lacks, and can choose the wrong order."], "caution": "Some of these results are doubtful; see the notes after them.", "structure": {"cell": {"a": 6.867}, "sites": [["K", "1a", 0, 0, 0], ["Pu", "3c", 0, 0.5, 0.5], ["Cl", "8g", 0.2567, 0.2567, 0.2567]], "relaxed_in": "r²SCAN+rVV10", "before_relaxation": {"source": "a calculated one from the Alexandria database", "space_group": "R-3m", "cell": {"a": 8.715, "c": 18.309}, "sites": [["K", "3a", 0, 0, 0], ["Pu", "9e", 0.5, 0, 0], ["Cl", "6c", 0, 0, 0.2555], ["Cl", "18h", 0.1533, 0.8467, 0.5893]]}}, "values": {"formation_energy_eV_per_atom": -2.437, "energy_above_hull_meV_per_atom": 0, "cohesive_energy_eV_per_atom": 4.31, "band_gap_eV": 0.0, "states_at_fermi_level_per_eV_per_atom": 0.95, "unenhanced_sommerfeld_coefficient_mJ_per_K2_per_mol_of_atoms": 2.25, "density_g_per_cm3": 5.41, "volume_Å3_per_atom": 26.99, "magnetic_order": "ferromagnetic", "kind_of_order_is_decided_in_this_method": true, "net_moment_μB_per_formula_unit": 17.0, "formation_energy_with_spin_orbit_eV_per_atom": -2.367, "band_gap_with_spin_orbit_eV": 0.0, "states_at_fermi_level_with_spin_orbit_per_eV_per_atom": 1.08, "dimensions_of_bonding": 3, "is_polar": false, "nearest_neighbours_Å": {"Pu–Cl": 2.95, "K–Cl": 3.05}, "neighbours": {"K": "8 Cl at 3.05 Å [KCl₈ cube]", "Pu": "8 Cl at 2.95 Å [PuCl₈ cube]", "Cl": "3 Pu at 2.95 Å and 1 K at 3.05 Å"}, "lowest_mixture_of_other_formulas": [{"formula": "Pu2Cl5", "space_group": "C2/c", "share_of_atoms": 0.817, "formation_energy_eV_per_atom": -2.505, "structure_is_from": "OQMD"}, {"formula": "KCl", "space_group": "Fm-3m", "share_of_atoms": 0.167, "formation_energy_eV_per_atom": -2.288, "structure_is_from": "the Materials Project"}, {"formula": "Pu", "share_of_atoms": 0.017}], "energy_above_that_mixture_meV_per_atom": -10}, "notes_on_the_results": {"notes": ["The crystal's relaxation moved far from the starting structure.", "The crystal's relaxation began in space group R-3m with 12 atoms in the primitive cell, and ended within 0.03 Å of the higher symmetry of space group Pm-3m.", "Through its 8 Cl, Pu shares edges with 8 Pu. That count leaves out K.", "The crystal's strongest bonds, judged by their lengths, formed layers before its relaxation, and now form a three-dimensional network. A bond that joins them, Pu–Cl, has shortened from 4.69 to 2.96 Å.", "Its Fermi level lies less than 0.1 eV below a gap of about 0.6 eV, with 1 hole between them for every 12 atoms. DFT can miss strong correlation in the 5f bands of plutonium, so the real states at the Fermi level may be quite different."]}, "run_times": {"relaxation_and_ground_state": ["The learned potential PET-OMat, first guess at the structure, which DFT may not use (12 atoms): 15 s on 4 vCPUs (Intel Xeon).", "r²SCAN+rVV10 single point, 2 runs (12 atoms, spin-polarised): 62 s (100 k-points, light settings) and 1.9 min (3×3×3 k-mesh) on 4 vCPUs (Intel Xeon).", "r²SCAN+rVV10 single point, 11 runs (spin-polarised, light settings): from 19 s (12 atoms, 128 k-points) to 2.5 min (24 atoms, 40 k-points) on 16 vCPUs (Intel Xeon), summing to 11 min.", "r²SCAN+rVV10 relaxation, 7 runs (spin-polarised): from 54 s (12 atoms, 128 k-points, 2 steps) to 23 min (24 atoms, 250 k-points, 4 steps) on 16 vCPUs (Intel Xeon), summing to 66 min.", "r²SCAN+rVV10 single point with band energies, 2 runs (12 atoms, 500 k-points, spin-polarised): 90 s (bands at 3 k-points) and 2.4 min (bands at 100 k-points) on 16 vCPUs (Intel Xeon).", "r²SCAN+rVV10 single point with density of states (12 atoms, 54 k-points, 432-point k-mesh for the density of states, spin-polarised): 55 s on 16 vCPUs (Intel Xeon).", "r²SCAN+rVV10+SOC single point with density of states (12 atoms, 54 k-points, 432-point k-mesh for the density of states): 11 min on 16 vCPUs (Intel Xeon).", "Together these used 25 vCPU-hours."]}}